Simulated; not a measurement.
{"material": "amorphous SiO₂/largely crystalline HfO₂ with an oxide layer of 75% Sr and 25% Y", "family": "dipole layers between amorphous silica and largely crystalline hafnia", "design": {"dopant": "Y", "codopant": "Sr", "share": 75}, "added_cations_1e14_per_cm2": {"Sr": 5.44, "Y": 1.81}, "method": "Learned potentials made this structure. NEP89 quenched the two films, and PET-MAD relaxed them, and then, with every mass set to 25 u, melted the middle of the stack at 5000 K, held it at 3200 K for 4.5 ps, cooled it to 1400 K in 9 ps and then to 100 K, and relaxed it. r²SCAN at 500 eV (PAW, Γ point, dipole correction) then relaxed it for up to 12 steps, towards 0.12 eV/Å. Atoms tagged 0 stayed where the potentials put them, and those tagged 2 moved as one body. The undoped stacks' and crystalline oxides' values were calculated beforehand in the DFT code, with the same PAW files. A threshold shift is the vacuum step of a blank, which is the same stack with a layer of HfO₂, less this stack's.", "check_against_measurements": "This method missed its check: for six elements, differences between mean shifts were 0.32 V off, where 0.25 was allowed and predicting no change gives 0.44. That supports a large change's direction, and not its size. The other quantities are unchecked. Measured with Sr alone, in other stacks: the most negative of five caps of unknown dose (Kirsch et al., Applied Physics Letters, 2008), whose shifts were 0.25 to 0.6 V in size (Sivasubramani et al., VLSI Symposium 2007). Measured with Y alone, in other stacks: −0.14 V for 0.1 nm of its oxide, and −0.22 V for 0.7 nm (Zheng et al., IEEE Transactions on Electron Devices, 2022).", "limits": "There is no silicon channel, gate metal or fixed charge, and the layer was put at the interface by hand. The potentials have no explicit long-range electrostatics. PET-MAD's energies favour large dipoles more than r²SCAN's do, so it probably exaggerates differences between layers. The slab's free faces can set its gap. The melt's height is fixed by an assumed volume for each oxide, which the added thickness mostly repeats.", "note": "This is one small glass. Its step scatters from glass to glass by 0.6 to 1.2 V, depending on the layer, so only the mean of many is a prediction. A state's shares are as the DFT code divides it among the atoms, and another division would give other shares.", "zero_of_the_shifts": "The blank only adds HfO₂ to HfO₂, which should shift nothing, yet its vacuum step lies 0.26 ± 0.05 V from that of the stack with no layer, for an unknown cause. So the zero of these shifts is unsure by about that much, and those from the blank were mostly more negative than the measured ones.", "threshold_shift_of_all_cells_V": {"mean": -1.021, "standard_error": 0.069, "cells": 126, "mean_from_the_stack_with_no_layer": -0.76}, "r2SCAN": {"vacuum_step_hafnia_less_silica_eV": -0.084, "slab_gap_eV": 3.38, "highest_filled_state_shares": {"O": 0.94, "Si": 0.0, "Hf": 0.01, "Y": 0.02, "Sr": 0.03}, "lowest_empty_state_shares": {"O": 0.68, "Si": 0.19, "Hf": 0.01, "Y": 0.01, "Sr": 0.11}, "threshold_shift_V": -1.542, "largest_force_left_eV_per_angstrom": 0.469, "dopants": {"Sr": {"effective_coordination_number": 4.69, "oxygen_bond_angstrom": 2.473, "share_of_its_oxygens_on_Si": 0.58, "share_of_its_oxygens_on_Hf": 0.42}, "Y": {"effective_coordination_number": 4.83, "oxygen_bond_angstrom": 2.232, "share_of_its_oxygens_on_Si": 0.45, "share_of_its_oxygens_on_Hf": 0.55}}, "Si_O_Si_bridges": 44, "oxygens_on_one_Si": 8, "O_O_bonds": 0}, "structure_from_the_learned_potentials": {"cell_angstrom": [10.5, 10.5, 29.0], "elements": "O Si O O O O O O O O O O O Si Si Si O O Si Si O O O O Si Si O Si Si O Si O Si O O O O Si O Si Si O O O Si O O O O O Si O O O O O O O Si O Si O Si O O Si Si Si Si O O O O Hf O O O Hf O O O Hf O O Hf O O Hf Hf O O Hf O O O O Hf O O O O Hf Hf O Hf O Hf Hf O Hf O O O Hf O O Hf O O Hf O O O Hf Hf O Hf O O O O Hf Hf O O Hf O O O O O Hf O O O Y Sr O O Sr O O O Sr Y O O Sr Sr Sr O", "tags": "10011000111011110011001000001110011011000111110101101001111000011100110012112122211122112221111112212122222121121222112122112111221221122111222111111111111111111", "positions_angstrom": [[8.187, 7.885, 12.708], [8.002, 7.991, 6.069], [7.133, 3.147, 7.44], [8.077, 6.374, 9.302], [2.13, 3.255, 11.756], [8.863, 3.274, 5.532], [6.727, 7.056, 5.682], [1.797, 2.548, 8.519], [0.513, 7.319, 13.726], [2.32, 5.647, 13.112], [1.548, 6.875, 11.001], [3.029, 1.208, 6.605], [9.951, 9.743, 12.149], [6.074, 10.283, 11.966], [9.761, 3.232, 11.846], [1.677, 7.085, 12.667], [7.755, 9.486, 5.407], [6.931, 1.698, 5.183], [5.055, 5.109, 11.503], [2.408, 10.043, 13.403], [6.109, 5.636, 7.815], [7.339, 0.576, 7.543], [10.245, 3.386, 10.295], [2.779, 5.827, 8.42], [5.842, 5.8, 6.228], [6.678, 1.872, 8.31], [9.803, 2.257, 7.988], [6.895, 0.259, 5.984], [4.673, 8.914, 9.475], [9.025, 6.927, 18.094], [1.718, 4.12, 13.015], [10.271, 7.116, 8.2], [10.006, 3.238, 6.669], [1.863, 0.182, 11.962], [7.153, 2.023, 9.819], [5.298, 10.439, 5.987], [6.04, 6.006, 10.61], [6.789, 2.622, 11.281], [10.113, 4.796, 7.115], [2.876, 5.554, 6.821], [8.895, 7.682, 8.858], [7.488, 9.989, 11.254], [8.109, 3.319, 11.916], [4.953, 9.972, 10.719], [8.641, 8.893, 11.595], [10.131, 1.741, 12.378], [8.03, 8.326, 7.653], [3.636, 5.354, 10.762], [1.516, 6.285, 6.236], [6.059, 1.433, 12.116], [0.308, 0.49, 11.611], [4.183, 9.732, 8.152], [5.485, 3.568, 11.056], [0.881, 2.665, 6.02], [4.234, 6.1, 6.097], [9.226, 8.566, 10.116], [2.713, 8.413, 13.059], [3.492, 7.918, 9.862], [2.784, 6.466, 9.966], [3.01, 3.944, 6.627], [10.464, 6.344, 6.776], [6.355, 4.455, 5.412], [4.367, 0.51, 7.19], [2.152, 3.481, 14.41], [0.38, 0.858, 10.016], [6.483, 6.477, 9.16], [2.219, 2.569, 6.939], [7.271, 3.165, 5.827], [0.31, 2.288, 9.244], [5.948, 8.02, 9.077], [9.401, 7.14, 5.77], [5.075, 1.674, 8.093], [0.264, 8.377, 16.524], [9.114, 9.923, 23.389], [5.906, 9.552, 18.44], [0.589, 9.914, 19.442], [5.614, 8.46, 21.996], [9.046, 5.624, 19.656], [2.114, 0.683, 21.809], [2.115, 3.208, 21.998], [7.365, 0.717, 23.765], [7.33, 8.132, 17.955], [2.156, 4.331, 18.037], [7.342, 7.046, 20.125], [7.363, 7.341, 22.286], [3.862, 5.968, 23.757], [0.298, 2.805, 16.321], [3.865, 3.13, 18.305], [2.115, 9.925, 23.39], [3.865, 8.775, 23.817], [9.112, 0.677, 21.806], [5.544, 0.589, 19.67], [5.758, 1.818, 18.137], [0.374, 1.88, 20.141], [3.917, 2.466, 16.363], [7.36, 1.345, 20.225], [7.322, 3.284, 17.866], [3.864, 0.717, 23.761], [2.114, 8.458, 21.998], [3.708, 9.86, 19.682], [5.615, 5.934, 21.804], [2.131, 5.732, 19.619], [3.864, 2.092, 22.29], [9.114, 3.203, 22.001], [5.614, 4.677, 23.386], [7.361, 3.527, 23.816], [3.863, 7.344, 22.287], [0.332, 3.145, 18.29], [7.363, 8.775, 23.812], [4.03, 8.338, 18.365], [3.894, 1.895, 20.081], [0.366, 3.524, 23.816], [7.328, 4.472, 19.676], [5.615, 9.926, 23.389], [9.116, 8.454, 21.998], [0.362, 5.965, 23.766], [9.203, 0.613, 19.67], [3.895, 7.117, 20.138], [9.118, 5.927, 21.805], [2.132, 0.606, 19.727], [2.108, 5.932, 21.807], [3.865, 3.527, 23.815], [2.05, 1.706, 18.088], [0.086, 8.237, 18.434], [0.364, 7.338, 22.291], [3.46, 9.475, 16.802], [5.606, 5.671, 19.645], [4.005, 6.884, 15.552], [0.365, 8.774, 23.817], [7.364, 5.968, 23.757], [7.329, 3.616, 15.982], [2.114, 4.676, 23.389], [7.363, 2.09, 22.291], [0.319, 7.085, 20.144], [3.845, 4.601, 19.9], [0.365, 2.089, 22.29], [5.614, 3.209, 21.995], [5.587, 7.016, 18.096], [9.002, 1.904, 18.228], [9.197, 4.395, 17.911], [5.617, 0.683, 21.808], [9.114, 4.675, 23.389], [0.362, 0.715, 23.761], [7.339, 8.466, 16.038], [1.282, 10.096, 14.571], [2.027, 1.682, 15.658], [4.414, 4.58, 15.24], [5.825, 9.649, 13.373], [8.748, 9.438, 18.684], [6.006, 7.443, 14.145], [5.252, 5.328, 13.042], [10.477, 4.251, 12.892], [2.136, 7.333, 18.19], [3.569, 1.803, 10.873], [2.246, 8.005, 15.646], [5.443, 4.375, 17.934], [0.367, 4.612, 19.824], [9.466, 8.938, 14.641], [5.266, 0.329, 15.772], [9.471, 4.498, 15.417], [3.541, 0.53, 13.938]]}, "structure_after_r2SCAN": {"cell_angstrom": [10.5, 10.5, 29.0], "elements": "O Si O O O O O O O O O O O Si Si Si O O Si Si O O O O Si Si O Si Si O Si O Si O O O O Si O Si Si O O O Si O O O O O Si O O O O O O O Si O Si O Si O O Si Si Si Si O O O O Hf O O O Hf O O O Hf O O Hf O O Hf Hf O O Hf O O O O Hf O O O O Hf Hf O Hf O Hf Hf O Hf O O O Hf O O Hf O O Hf O O O Hf Hf O Hf O O O O Hf Hf O O Hf O O O O O Hf O O O Y Sr O O Sr O O O Sr Y O O Sr Sr Sr O", "tags": "10011000111011110011001000001110011011000111110101101001111000011100110012112122211122112221111112212122222121121222112122112111221221122111222111111111111111111", "positions_angstrom": [[8.019, 7.721, 12.55], [8.002, 7.991, 6.069], [7.133, 3.147, 7.44], [8.062, 6.397, 9.319], [2.045, 3.289, 11.676], [8.863, 3.274, 5.532], [6.727, 7.056, 5.682], [1.797, 2.548, 8.519], [0.32, 7.394, 13.315], [2.139, 5.605, 13.142], [1.438, 6.679, 10.836], [3.029, 1.208, 6.605], [9.606, 9.82, 12.181], [6.013, 10.14, 11.892], [9.727, 3.179, 11.822], [1.543, 6.959, 12.453], [7.755, 9.486, 5.407], [6.931, 1.698, 5.183], [5.038, 4.944, 11.488], [2.334, 9.757, 13.149], [6.109, 5.636, 7.815], [7.339, 0.576, 7.543], [10.175, 3.381, 10.273], [2.779, 5.827, 8.42], [5.842, 5.8, 6.228], [6.678, 1.872, 8.31], [9.803, 2.257, 7.988], [6.895, 0.259, 5.984], [4.582, 8.877, 9.471], [9.003, 5.938, 17.674], [1.623, 4.047, 12.995], [10.271, 7.116, 8.2], [10.006, 3.238, 6.669], [1.63, -0.161, 11.764], [7.181, 1.979, 9.813], [5.298, 10.439, 5.987], [6.108, 5.787, 10.629], [6.757, 2.508, 11.278], [10.113, 4.796, 7.115], [2.876, 5.554, 6.821], [8.895, 7.682, 8.858], [7.306, 9.768, 11.019], [8.064, 3.208, 11.952], [4.81, 9.912, 10.736], [8.508, 8.789, 11.518], [10.178, 1.707, 12.349], [8.03, 8.326, 7.653], [3.659, 5.392, 10.787], [1.516, 6.285, 6.236], [6.105, 1.282, 12.119], [0.123, 0.383, 11.536], [4.183, 9.732, 8.152], [5.401, 3.388, 11.043], [0.881, 2.665, 6.02], [4.234, 6.1, 6.097], [9.295, 8.545, 10.112], [2.728, 8.156, 12.854], [3.359, 7.925, 9.835], [2.769, 6.423, 9.932], [3.01, 3.944, 6.627], [10.464, 6.344, 6.776], [6.355, 4.455, 5.412], [4.367, 0.51, 7.19], [2.157, 3.314, 14.298], [0.226, 0.838, 9.968], [6.465, 6.413, 9.204], [2.219, 2.569, 6.939], [7.271, 3.165, 5.827], [0.304, 2.288, 9.242], [5.844, 7.922, 9.167], [9.401, 7.14, 5.77], [5.075, 1.674, 8.093], [0.171, 7.858, 16.241], [8.992, 8.967, 23.009], [5.824, 8.486, 18.174], [0.462, 8.987, 19.126], [5.492, 7.503, 21.616], [8.91, 4.671, 19.31], [1.992, -0.274, 21.429], [1.993, 2.252, 21.617], [7.242, -0.24, 23.385], [7.272, 7.132, 17.648], [2.059, 3.502, 17.684], [7.251, 6.101, 19.726], [7.241, 6.385, 21.905], [3.74, 5.011, 23.377], [0.117, 2.147, 15.969], [3.724, 2.242, 18.071], [1.992, 8.968, 23.01], [3.743, 7.819, 23.437], [8.99, -0.279, 21.426], [5.33, -0.476, 19.332], [5.441, 0.782, 17.834], [0.25, 0.954, 19.776], [3.828, 1.94, 16.047], [7.224, 0.52, 19.72], [7.183, 2.09, 17.862], [3.742, -0.239, 23.38], [1.992, 7.502, 21.618], [3.537, 8.91, 19.189], [5.493, 4.978, 21.424], [2.026, 4.884, 19.235], [3.742, 1.136, 21.91], [8.992, 2.246, 21.621], [5.492, 3.72, 23.006], [7.239, 2.571, 23.436], [3.74, 6.387, 21.907], [0.192, 2.244, 17.972], [7.241, 7.819, 23.432], [3.991, 7.364, 17.725], [3.73, 0.924, 19.768], [0.243, 2.568, 23.436], [7.208, 3.494, 19.515], [5.493, 8.97, 23.009], [8.994, 7.498, 21.618], [0.239, 5.009, 23.386], [9.116, -0.365, 19.328], [3.825, 6.176, 19.663], [8.995, 4.97, 21.425], [2.02, -0.32, 19.327], [1.986, 4.975, 21.427], [3.742, 2.57, 23.435], [1.922, 0.889, 17.712], [-0.004, 7.323, 18.099], [0.241, 6.381, 21.911], [3.441, 8.908, 16.439], [5.498, 4.733, 19.303], [3.843, 6.465, 15.736], [0.242, 7.818, 23.437], [7.241, 5.012, 23.377], [7.097, 2.062, 15.891], [1.992, 3.719, 23.009], [7.241, 1.134, 21.911], [0.203, 6.144, 19.793], [3.706, 3.667, 19.587], [0.242, 1.133, 21.91], [5.492, 2.253, 21.615], [5.586, 5.952, 17.639], [9.007, 0.845, 17.811], [8.904, 3.362, 17.668], [5.494, -0.273, 21.428], [8.992, 3.718, 23.009], [0.24, -0.242, 23.381], [7.36, 7.579, 15.751], [1.311, 9.794, 14.393], [1.941, 1.32, 15.316], [4.34, 4.181, 15.346], [5.841, 9.469, 13.296], [8.627, 8.435, 18.441], [5.867, 7.197, 13.95], [5.175, 5.042, 13.055], [10.395, 4.169, 12.918], [1.97, 6.524, 17.829], [3.485, 1.607, 11.296], [2.068, 7.65, 15.308], [5.413, 3.363, 17.729], [0.242, 3.694, 19.431], [9.263, 8.683, 14.575], [5.281, 0.139, 15.462], [8.906, 3.502, 15.261], [3.455, 0.365, 13.454]]}, "run_times": ["melt and quench of 2 cells with the learned potential PET-MAD, 64 runs (161 atoms): 2,506 to 7,075 s each on 4 vCPUs (AMD EPYC, Intel Xeon).", "r²SCAN relaxation, 128 runs (161 atoms): 135 to 1,122 s each on 16 vCPUs (AMD EPYC, Intel Xeon).", "HSE06 single point, 4 runs (161 atoms): 545 to 1,214 s each on 16 vCPUs (AMD EPYC, Intel Xeon)."]}